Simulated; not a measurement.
{"formula": "La2GaSn2", "space_group": "C2/m", "property": "electric field gradients and quadrupole couplings", "method": {"name": "r²SCAN", "program": "dft", "known_error": "In our tests on 74 crystals, 83 quadrupole couplings of various elements lay typically 10% from the measured ones, and within 25% four times in five, though small ones can be far off."}, "notes": ["The gradients are for atoms at rest. Vzz is the tensor's principal value of largest size. A coupling is the size of eQVzz/h, for the isotope's tabulated quadrupole moment Q (Stone, IAEA, INDC(NDS)-0833, 2021). A site's number counts its element's sites in the structure's order.", "Spin–orbit coupling is left out, which can move the gradients at and beside Sn. In our tests it moved some heavy elements' by next to nothing, and Bi's in Bi₂Se₃ by over half."], "caution": "Some of these results are doubtful; see the notes after them.", "values": {"sites": {"La1": {"Vzz_1e21_V_per_m2": 6.35, "asymmetry": 0.6, "isotope": "139La", "quadrupole_coupling_size_MHz": 31.6, "highest_NQR_line_MHz": 6.52}, "La2": {"Vzz_1e21_V_per_m2": 2.73, "asymmetry": 0.07, "isotope": "139La", "quadrupole_coupling_size_MHz": 13.6, "highest_NQR_line_MHz": 2.91}, "Ga": {"Vzz_1e21_V_per_m2": -2.27, "asymmetry": 0.18, "Vzz_axis": "along a", "isotope": "69Ga", "quadrupole_coupling_size_MHz": 9.37, "highest_NQR_line_MHz": 4.71}, "Sn1": {"Vzz_1e21_V_per_m2": -8.91, "asymmetry": 0.94}, "Sn2": {"Vzz_1e21_V_per_m2": 9.0, "asymmetry": 0.82}}}, "structure": {"cell": {"a": 12.052, "b": 4.524, "c": 11.744, "beta": 113.44}, "sites": [["La", "4i", 0.0885, 0, 0.4055], ["La", "4i", 0.302, 0, 0.8497], ["Ga", "4i", 0.471, 0, 0.2167], ["Sn", "4i", 0.0689, 0, 0.9252], ["Sn", "4i", 0.3446, 0, 0.3635]], "relaxed_in": "r²SCAN", "starting_structure": "a calculated one from the Alexandria database"}, "ground_state": {"method": "r²SCAN", "program": "dft", "energy_above_hull_meV_per_atom": 28, "magnetic_order": "none"}, "notes_on_the_results": {"notes": ["By Löwdin's projections, Ga's p orbital along the axis of Vzz holds 0.81 electrons, and the two across it 0.73 each on average. These counts move charge from anions to cations, so they compare only between sites with like neighbours, and to about 0.03 electron. In our tests an imbalance of under 0.2 electron followed the gradient poorly.", "At La1, La2, Sn1 and Sn2, a coarser mesh of k-points may change the gradient by up to a quarter, or by 0.04 × 10²¹ V/m² where it is small.", "Where the asymmetry is near 1, Vzz's sign and axis say little."]}, "run_times": {"this_property": ["r²SCAN single point with electric field gradients, 2 runs (10 atoms): 21 s (675 k-points) and 44 s (1,512 k-points) on 16 vCPUs (AMD EPYC).", "r²SCAN single point (10 atoms, 384 k-points): 19 s on 16 vCPUs (AMD EPYC).", "Together these used 22 vCPU-minutes."]}}